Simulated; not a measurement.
{"formula": "Ti2RhIn", "space_group": "P4/mmm", "property": "plasma frequency and Fermi velocity", "method": {"name": "r²SCAN", "program": "The DFT code and BoltzTraP2 26.3.1", "known_error": "In our tests on 28 metals, its plasma frequencies missed the measured ones by 13% in the median and were mostly too high, most of all in the magnets Fe and FeSn, at 1.7 and 2.6 times the measured."}, "notes": ["BoltzTraP2 interpolated the bands from 276 irreducible k-points. The sums over the Fermi surface are at 300 K, without spin–orbit coupling. The plasma frequency is Drude's, unscreened. All electrons are taken to have one mean free path λ, which isn't calculated. Correlations that make electrons heavier are left out.", "These are the figures of the magnetic order that is given, and can change much with that order.", "The remaining notes are on the crystal's structure and ground state.", "r²SCAN can give a metal moments that are too large, or that the real one lacks, and can choose the wrong order."], "structure": {"cell": {"a": 2.919, "c": 7.999}, "sites": [["Ti", "2g", 0, 0, 0.2141], ["Rh", "1c", 0.5, 0.5, 0], ["In", "1d", 0.5, 0.5, 0.5]], "relaxed_in": "r²SCAN", "starting_structure": "a calculated one from the Alexandria database"}, "values": {"plasma_frequency_eV": 3.14, "rms_fermi_velocity_1e5_m_per_s": 2.51, "resistivity_times_mean_free_path_1e-16_ohm_m2": 13.9, "lowest_plasma_frequency_eV": 2.58, "highest_plasma_frequency_eV": 3.39, "resistivity_times_mean_free_path_along_best_axis_1e-16_ohm_m2": 11.6, "resistivity_times_mean_free_path_along_worst_axis_1e-16_ohm_m2": 23.6}, "ground_state": {"method": "r²SCAN", "program": "dft", "energy_above_hull_meV_per_atom": 49, "magnetic_order": "antiferromagnetic"}, "notes_on_the_results": {"notes": ["The plasma frequency is 3.39 eV in the ab plane and 2.58 along c, with a root mean square of 3.14. On their own k-mesh, these sums have 1.02 states per eV and atom at the Fermi level.", "The resistivity times λ is 11.6 × 10⁻¹⁶ Ω m² in the ab plane and 23.6 along c, with a harmonic mean of 13.9."]}, "run_times": {"this_property": ["r²SCAN single point with band energies, 3 runs (4 atoms, 3,072 k-points, spin-polarised): from 15 s (bands at 105 k-points) to 18 s (bands at 320 k-points) on 16 vCPUs (AMD EPYC), summing to 50 s.", "BoltzTraP2, band interpolation and Boltzmann transport, 2 runs (4 atoms, 8 bands): 4 s (105 irreducible k-points) and 5 s (276 irreducible k-points) on 4 vCPUs (AMD EPYC).", "Together these used 14 vCPU-minutes."]}}